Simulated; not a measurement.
{"material": "amorphous Hf₄₈Al₃₀Zr₂₂ oxide", "family": "amorphous high-κ oxides", "design": {"base": "Hf", "second": "Zr", "second_percent": 22, "third": "Al", "third_percent": 30, "fourth": null, "fourth_percent": 0, "nitrogen": 0}, "nominal_atomic_percent": {"Al": 10.53, "Hf": 16.84, "O": 64.91, "Zr": 7.72}, "method": "One cell of this glass, which learned potentials quenched from the melt and DFT then relaxed. One cell's values scatter about the glass's. Springs kept the hot anions from pairing. So fast a quench leaves more disorder than a real glass has, and the composition may really crystallise or unmix. VASP then calculated the cells in r²SCAN+rVV10 at one k-point, without spin. A cell counts as relaxed if no force is over 0.15 eV/Å. A learned potential proposes how the ions follow a strain or a field, and directions in which it slides are pinned. That can leave one cell's modulus a fifth too high. The moduli are Voigt's averages, an upper bound. Neighbours are counted within 1.32 times the cation's usual distance to its three nearest anions, and their means are over the cations. The mean bond length averages each kind of bond's median. The formation energy is from the elements' crystals and molecules, whose runs had their own cutoff and k-meshes, with no correction. The electrons' responses are plain r²SCAN's. The spectrum is of independent electrons on a finer mesh, with the empty bands raised by HSE06's shift. Tauc's line is fitted where α is 30,000 to 200,000 per cm, and no gap is given where it ends well below the cells' lowest transitions. The index is at 633 nm, from ε∞ in a finite field, with that spectrum's dispersion.", "check_against_measurements": {"summary": "Against measurements on dense films and bulk glasses of oxides and oxynitrides, this method's mean error, and its root-mean-square error in a change, were: density 1% low and 5% (45 cases); Young's modulus 18% low and 21% (29 cases); index 1% high and 3% (34 cases); dielectric constant κ 3% low and 37% (76 cases); Tauc gap 13% low and 23% (31 cases, and 1 with no value). Over amorphous materials of all sorts, they were 1% high and 2% for 50 bond lengths, and 1% high and 13% for 53 coordination numbers. No formation energy or thermal conductivity was compared.", "properties": {"density": {"bar": "met", "least_change_taken_as_resolved": "12%"}, "Young's modulus": {"bar": "missed, with an error in a change of 21% (23% among films), against a bar of 11% and 64% for predicting no change", "least_change_taken_as_resolved": "26%"}, "refractive index": {"bar": "missed, with an error in a change of 4.1% among films, against a bar of 3.5% and 19% for predicting no change", "least_change_taken_as_resolved": "7%"}, "dielectric constant κ": {"bar": "missed, with an error in a change of 37% (45% among films), against a bar of 15% and 90% for predicting no change", "least_change_taken_as_resolved": "57%"}, "Tauc gap": {"bar": "missed, with an error in a change of 23%, against a bar of 9% and 39% for predicting no change", "least_change_taken_as_resolved": "26%"}, "mean bond length": {"bar": "missed, with an error in a change of 2.7% among films, against a bar of 2% and 22% for predicting no change", "least_change_taken_as_resolved": "4%"}, "mean coordination number": {"bar": "missed, with an error in a change of 13% (15% among films), against a bar of 10% and 69% for predicting no change", "least_change_taken_as_resolved": "17%"}}}, "atoms_in_the_cell": {"Al": 12, "Hf": 17, "O": 66, "Zr": 7}, "density_g_per_cm3": 6.967, "youngs_modulus_gpa": 158.026, "mean_coordination": 5.861, "mean_bond_length_angstrom": 2.035, "formation_energy_ev_per_atom": -3.549, "static_dielectric_constant": 16.272, "refractive_index": 2.005, "tauc_gap_ev": 5.388, "bulk_modulus_gpa": 145.258, "shear_modulus_gpa": 59.918, "electronic_dielectric_constant": 3.913, "hse06_gap_between_levels_at_gamma_ev": 5.13, "failures": [], "structure_from_the_learned_potential": {"cubic_cell_side_angstrom": 10.649, "positions_angstrom": {"Al": [[2.913, 6.79, 0.499], [0.987, 5.722, 2.633], [2.436, 0.311, 1.935], [4.09, 1.262, 9.137], [7.034, 2.255, 1.194], [0.108, 4.054, 5.761], [0.279, 4.974, 0.022], [9.955, 6.541, 4.802], [9.505, 2.163, 9.834], [3.745, 7.138, 7.962], [8.484, 5.112, 9.534], [1.721, 1.819, 10.4]], "Hf": [[5.366, 0.702, 3.66], [2.415, 9.458, 9.389], [6.381, 6.924, 4.083], [0.341, 0.307, 7.366], [5.405, 3.827, 4.54], [5.511, 9.387, 0.843], [0.187, 8.932, 3.513], [2.753, 5.836, 4.902], [7.305, 0.663, 8.674], [5.999, 5.756, 1.086], [4.975, 9.552, 6.65], [7.069, 7.72, 8.969], [7.898, 4.819, 6.358], [10.635, 2.416, 2.366], [8.835, 1.927, 4.794], [8.391, 10.488, 2.367], [5.443, 3.912, 9.083]], "O": [[5.599, 8.496, 2.78], [0.038, 1.808, 0.378], [7.413, 6.608, 2.205], [10.286, 8.192, 5.493], [6.737, 9.689, 9.537], [1.873, 7.41, 3.623], [4.907, 2.582, 2.843], [5.799, 7.537, 0.022], [8.42, 8.539, 7.47], [3.561, 4.047, 5.4], [3.505, 8.221, 1.306], [1.627, 0.905, 6.001], [10.534, 2.953, 4.309], [6.453, 0.633, 1.72], [10.194, 6.915, 2.972], [1.798, 0.98, 8.76], [6.419, 8.485, 5.403], [6.771, 10.626, 6.873], [5.443, 5.202, 3.009], [9.45, 0.377, 5.993], [10.128, 9.237, 1.651], [4.252, 7.115, 4.595], [7.353, 0.445, 4.185], [7.307, 3.272, 4.827], [1.292, 6.302, 0.923], [9.606, 3.81, 9.433], [5.457, 7.739, 7.75], [0.19, 4.285, 1.805], [4.154, 0.632, 7.433], [9.414, 1.011, 8.519], [4.301, 10.006, 4.798], [3.996, 5.363, 0.613], [5.969, 3.608, 0.667], [6.821, 3.812, 7.768], [6.771, 5.447, 9.849], [8.265, 6.088, 8.055], [5.765, 1.829, 9.185], [4.205, 10.229, 9.915], [2.483, 6.314, 6.86], [2.034, 2.04, 2.153], [8.214, 6.267, 4.825], [1.606, 3.759, 10.109], [8.457, 2.218, 2.357], [6.039, 5.43, 5.605], [0.536, 5.892, 8.976], [1.825, 10.601, 0.36], [8.649, 8.967, 3.698], [4.145, 5.419, 8.531], [2.819, 7.464, 9.528], [7.951, 1.723, 10.446], [0.717, 5.345, 4.523], [10.027, 5.661, 6.442], [1.432, 3.559, 6.821], [3.506, 2.129, 0.035], [7.603, 9.083, 1.162], [10.078, 0.553, 3.347], [9.251, 5.659, 0.372], [3.264, 8.87, 7.522], [4.871, 1.898, 5.219], [9.047, 7.799, 9.772], [2.633, 4.853, 2.895], [3.651, 2.988, 8.238], [9.252, 3.237, 6.364], [1.885, 9.959, 3.254], [0.61, 9.142, 8.204], [4.124, 10.549, 2.204]], "Zr": [[3.151, 2.099, 6.385], [8.184, 9.387, 5.661], [10.108, 7.322, 7.915], [3.603, 3.543, 1.644], [2.185, 4.67, 8.306], [9.011, 7.557, 1.219], [3.563, 8.621, 3.343]]}}, "structure_relaxed_by_dft": {"cubic_cell_side_angstrom": 10.639, "positions_angstrom": {"Al": [[2.909, 6.785, 0.493], [0.99, 5.724, 2.638], [2.447, 0.317, 1.931], [4.096, 1.261, 9.131], [7.018, 2.254, 1.205], [0.104, 4.042, 5.763], [0.274, 4.964, 0.033], [9.945, 6.535, 4.798], [9.488, 2.149, 9.836], [3.739, 7.135, 7.947], [8.489, 5.121, 9.54], [1.717, 1.821, 10.383]], "Hf": [[5.37, 0.701, 3.659], [2.409, 9.44, 9.382], [6.367, 6.922, 4.079], [0.335, 0.302, 7.36], [5.4, 3.825, 4.537], [5.509, 9.387, 0.83], [0.193, 8.929, 3.509], [2.741, 5.835, 4.897], [7.299, 0.664, 8.672], [5.99, 5.758, 1.085], [4.969, 9.541, 6.634], [7.056, 7.696, 8.959], [7.889, 4.812, 6.346], [10.634, 2.414, 2.371], [8.822, 1.925, 4.786], [8.394, 10.487, 2.35], [5.438, 3.911, 9.07]], "O": [[5.59, 8.473, 2.767], [0.038, 1.799, 0.384], [7.407, 6.597, 2.212], [10.293, 8.183, 5.49], [6.73, 9.673, 9.528], [1.871, 7.387, 3.593], [4.914, 2.577, 2.839], [5.796, 7.529, 0.022], [8.407, 8.509, 7.458], [3.561, 4.055, 5.401], [3.502, 8.22, 1.288], [1.621, 0.898, 5.992], [10.526, 2.953, 4.31], [6.446, 0.63, 1.719], [10.177, 6.905, 2.976], [1.783, 0.988, 8.741], [6.405, 8.491, 5.387], [6.763, 10.613, 6.869], [5.417, 5.203, 3.006], [9.443, 0.37, 5.981], [10.129, 9.227, 1.646], [4.241, 7.122, 4.611], [7.352, 0.441, 4.177], [7.308, 3.28, 4.807], [1.29, 6.301, 0.924], [9.589, 3.801, 9.451], [5.449, 7.732, 7.732], [0.191, 4.284, 1.816], [4.152, 0.636, 7.427], [9.396, 1.012, 8.506], [4.297, 10.0, 4.784], [3.991, 5.365, 0.608], [5.964, 3.614, 0.674], [6.789, 3.807, 7.729], [6.769, 5.446, 9.834], [8.263, 6.066, 8.043], [5.767, 1.831, 9.18], [4.208, 10.218, 9.897], [2.462, 6.313, 6.857], [2.04, 2.041, 2.156], [8.202, 6.293, 4.835], [1.606, 3.757, 10.116], [8.454, 2.21, 2.361], [6.035, 5.429, 5.594], [0.521, 5.883, 8.977], [1.834, 10.601, 0.357], [8.651, 8.962, 3.69], [4.144, 5.42, 8.512], [2.814, 7.447, 9.51], [7.94, 1.702, 10.455], [0.715, 5.339, 4.523], [10.012, 5.647, 6.427], [1.429, 3.553, 6.827], [3.507, 2.124, 0.033], [7.598, 9.079, 1.163], [10.081, 0.552, 3.341], [9.247, 5.652, 0.392], [3.257, 8.868, 7.511], [4.876, 1.897, 5.217], [9.01, 7.774, 9.767], [2.63, 4.84, 2.899], [3.65, 2.989, 8.236], [9.242, 3.222, 6.366], [1.891, 9.95, 3.242], [0.609, 9.128, 8.205], [4.13, 10.541, 2.195]], "Zr": [[3.146, 2.097, 6.38], [8.175, 9.375, 5.655], [10.104, 7.314, 7.894], [3.605, 3.541, 1.642], [2.184, 4.673, 8.306], [8.994, 7.549, 1.229], [3.561, 8.613, 3.331]]}}, "run_times": ["melt and quench on the learned potential PET-MAD-S 1.6 (with VASP's single points, to correct its pressure), 6 runs (97 to 102 atoms): 5,324 to 8,437 s each on 4 vCPUs (AMD EPYC).", "r²SCAN+rVV10 relaxation in VASP, 6 runs (97 to 102 atoms): 214 to 647 s each on 16 vCPUs (AMD EPYC, Intel Xeon).", "r²SCAN response to a field in VASP, 4 runs (100 to 102 atoms): 773 to 2,454 s each on 16 vCPUs (AMD EPYC, Intel Xeon).", "r²SCAN+rVV10 force constants in VASP, 4 runs (100 to 102 atoms): 571 to 814 s each on 16 vCPUs (AMD EPYC).", "r²SCAN+rVV10 elastic constants in VASP, 6 runs (97 to 102 atoms): 908 to 1,195 s each on 16 vCPUs (AMD EPYC).", "HSE06 levels in VASP, 4 runs (100 to 102 atoms): 206 to 351 s each on 16 vCPUs (AMD EPYC, Intel Xeon).", "r²SCAN optical spectrum in VASP, 4 runs (100 to 102 atoms): 564 to 1,121 s each on 16 vCPUs (AMD EPYC)."]}